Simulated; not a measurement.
{"material": "GaSe-type GaInSe₂ (Se–Ga–In–Se from the bottom) on GaSe-type GaInSe₂ (Se–In–Ga–Se from the bottom), antiparallel", "series": ["One layer on GaSe-type GaInSe₂ (Se–In–Ga–Se from the bottom), antiparallel, on a common lattice: the upper layer changes", "GaSe-type GaInSe₂ (Se–Ga–In–Se from the bottom) on one layer, antiparallel, on a common lattice: the lower layer changes", "Bilayers of one compound, of GaSe's type, with a centre of inversion: the compound changes"], "method": "Plane-wave PAW DFT in VASP, with static nuclei and a dipole correction, for a free-standing stack. It's relaxed in r²SCAN+rVV10 at 480 eV and 12×12 k-points, and again in each of rev-vdW-DF2, optB86b-vdW and LDA, on that method's own lattice. The lattice is the lone layer's. HSE06-D3(BJ) gives single points on the r²SCAN+rVV10 structures, at 350 eV and 6×6 k-points. Levels are generalised Kohn–Sham ones, on the mesh and the lines of symmetry, or for HSE06 on its mesh and at the main method's edges and valleys. Spin–orbit coupling is left out unless it's named, and starts with spin were tried in r²SCAN+rVV10. Each layer's type of structure is assumed, and it may never have been made in that form. The whole upper layer is shifted along the cell's long diagonal, and at each shift only its mean place in the plane is held. Each stacking keeps its symmetry, which in the hollows is threefold. Barriers and stresses are read from a Fourier series through those energies and slopes. Real bilayers switch by moving their walls, so the barrier gives no coercive field. The FFT grids are set by hand, so that compared runs share them, and VASP warns wherever one is under its accurate size.", "definitions": "In the eclipsed stacking the facing anions lie over each other, and the hollow ones are a third and two thirds of the cell's long diagonal from it. A stacking's letters are its planes' sites from the bottom, with capitals for the anions and a space between layers. Two layers are parallel if the sites run the same way from the first plane of each to its second. The binding energy is against the layers alone on the same lattice, per area of one interface, and a spacing is between the facing planes of atoms.", "known_errors": ["Against measurements, r²SCAN+rVV10's mean absolute error, as a share of their mean, is 16% for the steps of BN's and four dichalcogenides' parallel stacks of 2 to 6 layers (chiefly Wang et al., arXiv:2108.07659, and Cao et al., arXiv:2407.20303; 14 values, mostly too low; 18% in changes between like cases, with 13 of 16 the right way; mark met); 2.8% for a BN bilayer's steps up to 1.7 GPa (arXiv:2609.30491; 5 values, mostly too high; 13% in changes between like cases, with 10 of 10 the right way; mark met); 6% for the splittings at K between the layers of WSe₂ (2 values; 36% in changes between like cases, with 1 of 1 the right way; mark met); 7% for bilayers' shear modes (10 values, mostly too low; 29% in changes between like cases, with 4 of 4 the right way; mark met); 6% for their breathing modes (7 values, mostly too low; 48% in changes between like cases, with 5 of 5 the right way; mark met); 51% for a shear wall's width in WS₂ (Weston et al., arXiv:1911.12664, who don't define it; 1 value, too high; mark missed); 0.3% for hexagonal layers' lattice constants, against their bulk crystals' (11 values, mostly too high; 2.2% in changes between like cases, with 53 of 53 the right way; mark met); 1.6% for the distances between layers' middles, against their bulk crystals' (13 values, mostly too high; 3.4% in changes between like cases, with 67 of 67 the right way; mark met). The marks are our own, and were set beforehand.", "Barriers and binding energies weren't checked against measurements. In an early sample of these bilayers, the bridge's energy differs from the RPA's by 6% (40 cases, and 30% at worst) in r²SCAN+rVV10, and by 77% (40 cases, mostly above, and 124% at worst) in HSE06-D3(BJ). Neither the RPA nor HSE06-D3(BJ) has its own spacings, on which that energy depends steeply.", "The LDA has no long-range dispersion. Its binding energies in an early sample of bilayers differ from r²SCAN+rVV10's by 34% (144 cases, mostly below, and 50% at worst).", "In an early sample, Quantum ESPRESSO differs from VASP by 7% (47 cases, mostly below, and at worst −9.9 against +1.9 mV) in the step, and 11% (56 cases, mostly below, and 18% at worst) in the bridge's energy. Each such percentage is the sum of the differences' sizes over the sum of the values'. A later case can differ by more than the sample's worst.", "A Janus layer's own step differs between the codes through Quantum ESPRESSO's potentials, which were made for PBE. In one MoSSe layer its step is 11% under VASP's with PseudoDojo's and 5% over with SG15's, while harder potentials move VASP's by under 2%.", "Band edges and gaps weren't checked against measurements. These methods' gaps, HSE06's included, are usually under a free layer's quasiparticle gap."], "doubts": ["Some of these results are doubtful; see the notes after them."], "layers_from_the_bottom": [{"layer": "GaSe-type GaInSe₂ (Se–In–Ga–Se from the bottom)", "structure": "of GaSe's type", "r²SCAN+rVV10": {"own_lattice_constant_A": 3.873, "strain_percent": 0.0, "size_of_its_own_step_V": 0.255}}, {"layer": "GaSe-type GaInSe₂ (Se–Ga–In–Se from the bottom)", "structure": "of GaSe's type", "r²SCAN+rVV10": {"own_lattice_constant_A": 3.873, "strain_percent": 0.0, "size_of_its_own_step_V": 0.255}}], "symmetry": "The pair has a centre of inversion at every shift, so no stacking has a dipole, and it isn't a sliding ferroelectric.", "lattice_constant_A": {"r²SCAN+rVV10": 3.873, "rev-vdW-DF2": 3.904, "optB86b-vdW": 3.893, "LDA": 3.823}, "binding_energy_in_the_lower_hollow_meV_per_A2": {"r²SCAN+rVV10": 14.72, "LDA": 10.0}, "stackings": {"first hollow": {"sites": "AbbA BaaB", "spacing_A": {"r²SCAN+rVV10": 3.272, "rev-vdW-DF2": 3.196, "optB86b-vdW": 3.191, "LDA": 3.078}, "upward_force_left_on_the_upper_layer_eV_per_A_per_cell": {"HSE06-D3(BJ)": -0.081}, "shear_mode_of_rigid_layers_per_cm": {"r²SCAN+rVV10": 12.4, "optB86b-vdW": 12.2, "LDA": 12.9}, "breathing_mode_of_rigid_layers_per_cm": {"r²SCAN+rVV10": 24.0, "rev-vdW-DF2": 24.2, "optB86b-vdW": 24.4, "LDA": 25.2}, "gap_eV": {"r²SCAN+rVV10": 1.54, "rev-vdW-DF2": 0.986, "rev-vdW-DF2 with spin–orbit coupling": 0.965, "optB86b-vdW": 1.059, "LDA": 1.143, "HSE06": 1.926}, "valence_and_conduction_edges_against_the_vacuum_above_eV": {"r²SCAN+rVV10": [-5.999, -4.459], "rev-vdW-DF2": [-5.899, -4.913], "rev-vdW-DF2 with spin–orbit coupling": [-5.866, -4.902], "optB86b-vdW": [-5.878, -4.819], "LDA": [-5.883, -4.74], "HSE06": [-6.23, -4.304]}, "their_places": {"r²SCAN+rVV10": ["0.14 of the way from Γ to K, with 50% and 50% on the layers from the bottom", "Γ, with 50% and 50% on the layers from the bottom"], "rev-vdW-DF2 with spin–orbit coupling": ["0.17 of the way from Γ to M, with 50% and 50% on the layers from the bottom", "Γ, with 50% and 50% on the layers from the bottom"], "HSE06": ["0.14 of the way from Γ to K, with 50% and 50% on the layers from the bottom", "Γ, with 50% and 50% on the layers from the bottom"]}}, "second hollow": {"sites": "AbbA CbbC", "energy_over_the_first_hollow_meV_per_cell": {"r²SCAN+rVV10": -1.75, "LDA": -8.98, "HSE06-D3(BJ)": -11.09}, "spacing_A": {"r²SCAN+rVV10": 3.192, "rev-vdW-DF2": 3.057, "optB86b-vdW": 3.066, "LDA": 2.907}, "upward_force_left_on_the_upper_layer_eV_per_A_per_cell": {"HSE06-D3(BJ)": -0.082}, "shear_mode_of_rigid_layers_per_cm": {"r²SCAN+rVV10": 13.8, "optB86b-vdW": 15.1, "LDA": 17.1}, "breathing_mode_of_rigid_layers_per_cm": {"r²SCAN+rVV10": 22.2, "rev-vdW-DF2": 22.8, "optB86b-vdW": 22.9, "LDA": 23.7}, "gap_eV": {"r²SCAN+rVV10": 1.473, "rev-vdW-DF2": 0.904, "rev-vdW-DF2 with spin–orbit coupling": 0.885, "optB86b-vdW": 0.981, "LDA": 1.025, "HSE06": 1.86}, "valence_and_conduction_edges_against_the_vacuum_above_eV": {"r²SCAN+rVV10": [-5.962, -4.489], "rev-vdW-DF2": [-5.845, -4.941], "rev-vdW-DF2 with spin–orbit coupling": [-5.815, -4.93], "optB86b-vdW": [-5.827, -4.846], "LDA": [-5.803, -4.778], "HSE06": [-6.192, -4.332]}, "their_places": {"r²SCAN+rVV10": ["0.14 of the way from Γ to K, with 50% and 50% on the layers from the bottom", "Γ, with 50% and 50% on the layers from the bottom"], "rev-vdW-DF2 with spin–orbit coupling": ["0.15 of the way from Γ to K, with 50% and 50% on the layers from the bottom", "Γ, with 50% and 50% on the layers from the bottom"], "HSE06": ["0.14 of the way from Γ to K, with 50% and 50% on the layers from the bottom", "Γ, with 50% and 50% on the layers from the bottom"]}}, "bridge": {"sites": "midway between the hollows", "energy_over_the_first_hollow_meV_per_cell": {"r²SCAN+rVV10": 16.06, "LDA": 14.97, "HSE06-D3(BJ)": 19.66}, "spacing_A": {"r²SCAN+rVV10": 3.364, "LDA": 3.156}, "upward_force_left_on_the_upper_layer_eV_per_A_per_cell": {"HSE06-D3(BJ)": -0.079}}, "eclipsed": {"sites": "AbbA AccA", "energy_over_the_first_hollow_meV_per_cell": {"r²SCAN+rVV10": 77.11, "LDA": 68.16, "HSE06-D3(BJ)": 115.12}, "spacing_A": {"r²SCAN+rVV10": 3.971, "rev-vdW-DF2": 3.863, "optB86b-vdW": 3.849, "LDA": 3.824}, "upward_force_left_on_the_upper_layer_eV_per_A_per_cell": {"HSE06-D3(BJ)": -0.071}}}, "sliding_between_the_hollows": {"methods_agree_on_the_lower_hollow": "yes", "barrier_from_the_lower_hollow_meV_per_cell": {"r²SCAN+rVV10": 17.83, "LDA": 23.96}, "barrier_from_the_lower_hollow_meV_per_A2": {"r²SCAN+rVV10": 1.373, "LDA": 1.893}, "barrier_from_the_higher_hollow_meV_per_cell": {"r²SCAN+rVV10": 16.08, "LDA": 14.98}, "largest_shear_stress_out_of_the_lower_hollow_MPa": {"r²SCAN+rVV10": 318.0, "LDA": 451.0}}, "r²SCAN+rVV10_along_the_long_diagonal": {"shift_from_the_eclipsed_stacking_A": [0.0, 1.118, 2.236, 2.795, 3.354, 3.913, 4.472, 5.59], "energy_meV_per_cell": [77.11, 48.4, 0.0, 8.85, 16.06, 8.74, -1.75, 49.43], "spacing_A": [3.971, 3.649, 3.272, 3.328, 3.364, 3.286, 3.192, 3.654]}, "r²SCAN+rVV10_structure_in_the_second_hollow": {"cell_A": [[3.3537, -1.9363, 0.0], [3.3537, 1.9363, 0.0], [0.0, 0.0, 28.0]], "fractional_positions": {"Se": "0.0000 0.0000 0.2616; 0.0000 0.0000 0.4430; 0.6667 0.6667 0.5570; 0.6667 0.6667 0.7384", "In": "0.3333 0.3333 0.3098; 0.3333 0.3333 0.6902", "Ga": "0.3333 0.3333 0.4031; 0.3333 0.3333 0.5969"}}, "notes_on_the_results": {"doubts": ["In r²SCAN+rVV10 a smooth curve misses the calculated energies or slopes by over 5% of the barrier, so what is read from that curve is rough. r²SCAN+rVV10's curve is instead drawn through its energies alone, since its forces can ripple across the FFT grid."]}, "run_times": ["r²SCAN+rVV10 relaxation in VASP, 3 runs (4 atoms): 171 to 570 s each on 8 vCPUs (AMD EPYC).", "r²SCAN+rVV10 relaxation in VASP, 3 runs (8 atoms): 616 to 1,057 s each on 16 vCPUs (AMD EPYC).", "r²SCAN+rVV10 relaxation in VASP, 6 runs (8 atoms): 574 to 1,138 s each on 32 vCPUs (AMD EPYC, Intel Xeon).", "r²SCAN+rVV10 single point and bands in VASP, 2 runs (8 atoms): 258 to 438 s each on 32 vCPUs (AMD EPYC).", "r²SCAN+rVV10 single points in VASP, 2 runs (8 atoms): 1,114 to 1,360 s each on 16 vCPUs (AMD EPYC).", "rev-vdW-DF2 relaxation in VASP, 5 runs (4 to 8 atoms): 78 to 443 s each on 8 vCPUs (AMD EPYC, Intel Xeon).", "rev-vdW-DF2 relaxation in VASP, 5 runs (8 atoms): 274 to 532 s each on 16 vCPUs (AMD EPYC).", "rev-vdW-DF2 single point and bands in VASP, 2 runs (8 atoms): 191 s each on 16 vCPUs (AMD EPYC).", "rev-vdW-DF2 single point and bands with spin–orbit coupling in VASP, 2 runs (8 atoms): 345 to 612 s each on 32 vCPUs (AMD EPYC).", "rev-vdW-DF2 single points in VASP, 2 runs (8 atoms): 676 to 1,044 s each on 8 vCPUs (AMD EPYC).", "optB86b-vdW relaxation in VASP, 5 runs (4 to 8 atoms): 112 to 665 s each on 8 vCPUs (AMD EPYC).", "optB86b-vdW relaxation in VASP, 5 runs (8 atoms): 238 to 529 s each on 16 vCPUs (AMD EPYC, Intel Xeon).", "optB86b-vdW single point and bands in VASP, 2 runs (8 atoms): 166 to 178 s each on 16 vCPUs (AMD EPYC).", "optB86b-vdW single points in VASP, 2 runs (8 atoms): 536 to 750 s each on 8 vCPUs (AMD EPYC).", "LDA relaxation in VASP, 5 runs (4 to 8 atoms): 41 to 297 s each on 8 vCPUs (AMD EPYC, Intel Xeon).", "LDA relaxation in VASP, 5 runs (8 atoms): 287 to 406 s each on 16 vCPUs (AMD EPYC).", "LDA single point and bands in VASP, 2 runs (8 atoms): 129 to 131 s each on 16 vCPUs (AMD EPYC).", "LDA single points in VASP, 2 runs (8 atoms): 631 to 1,001 s each on 8 vCPUs (AMD EPYC).", "HSE06-D3(BJ) single point in VASP, 4 runs (8 atoms): 429 to 911 s each on 32 vCPUs (AMD EPYC).", "r²SCAN+rVV10 single points with spin in VASP, 2 runs (8 atoms): 1,051 to 1,404 s each on 16 vCPUs (AMD EPYC).", "r²SCAN+rVV10 single points of the layers, together and alone, in VASP, 2 runs (8 atoms): 396 to 576 s each on 16 vCPUs (AMD EPYC, Intel Xeon)."]}